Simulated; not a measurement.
{"formula": "AgAuCl6", "space_group": "C2/m", "property": "spin–orbit splittings at the band edges", "method": {"name": "r²SCAN with spin–orbit coupling", "program": "dft", "known_error": "In our tests on 11 semiconductors with no atom heavier than tellurium, r²SCAN's split-off energies were typically 5% under the measured ones (in Carrier and Wei, arXiv:cond-mat/0403409), while its gaps are usually too narrow, and its spin splittings have had only one test against measurement (Sakano et al., arXiv:1205.3005)."}, "notes": ["The bands, and so the gap, were made self-consistent with spin–orbit coupling, with no atom moved.", "The crystal has an inversion, which with time reversal keeps every level twofold, so no band's spins are split.", "Coordinates of k are in the reciprocal axes of the conventional cell.", "The remaining notes are on the crystal's structure and ground state.", "r²SCAN+rVV10 puts Cu's and Ag's filled d levels too high, so such a compound's gap is typically 1 to 2 eV too narrow, and can close."], "caution": "The crystal's structure or ground state is in some doubt; see the notes after the results.", "values": {"r²SCAN_gap_without_the_coupling_eV": 0.82, "r²SCAN_gap_with_the_coupling_eV": 0.82, "valence_top_at": "zone-boundary point k = (0, 1, 0)", "conduction_bottom_at": "zone-boundary point k = (0, 1, 0)", "valence_spin_splitting_meV": 0, "valence_spin_splitting_coefficient_α_eV_Å": 0, "conduction_spin_splitting_meV": 0, "conduction_spin_splitting_coefficient_α_eV_Å": 0}, "structure": {"cell": {"a": 7.27, "b": 8.262, "c": 7.346, "beta": 103.59}, "sites": [["Ag", "2a", 0, 0, 0], ["Au", "2c", 0, 0, 0.5], ["Cl", "4i", 0.3511, 0, -0.034], ["Cl", "8j", 0.0529, 0.1952, 0.2957]], "relaxed_in": "r²SCAN+rVV10", "starting_structure": "a calculated one from the Alexandria database"}, "ground_state": {"method": "r²SCAN+rVV10", "program": "dft", "energy_above_hull_meV_per_atom": 54, "magnetic_order": "none"}, "notes_on_the_results": {"notes": ["Without the coupling, neither edge is a threefold level that lies clear of the other bands, so no split-off energy is given.", "The remaining notes are on the crystal's structure and ground state.", "The crystal's relaxation moved far from the starting structure."]}, "run_times": {"this_property": ["r²SCAN single point, 2 runs (8 atoms): 9 s (45 k-points) and 13 s (192 k-points) on 4 vCPUs (Intel Xeon).", "r²SCAN single point with band energies (8 atoms, 120 k-points, bands at 172 k-points): 9 s on 16 vCPUs (Intel Xeon).", "r²SCAN single point with band energies (8 atoms, 120 k-points, bands at 5 k-points): 15 s on 4 vCPUs (Intel Xeon).", "r²SCAN+SOC single point with band energies (8 atoms, 75 k-points, with a search for the band edges over many further k-points): 14 s on 16 vCPUs (Intel Xeon).", "Together these used 8.6 vCPU-minutes."]}}